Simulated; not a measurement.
{"title": "Rh dissolved in TiC", "series": ["Guests in TiC, between the sites", "Guests in TiC, on the C site", "Guests in TiC, on the Ti site", "Rh in conducting carbides, between the sites", "Rh in conducting carbides, on a metal's site", "Rh in conducting carbides, on a non-metal's site"], "method": "Plane-wave PAW DFT in our DFT code, in a neutral periodic cell of the ideal crystal, of fixed size, at 0 K, with no zero-point energy or spin–orbit coupling. The learned potentials PET-MAD-S 1.6 and PET-OMat-S 1.0 proposed starting structures, and give none of the values. r²SCAN relaxed them with quicker settings: a 2×2×2 k-mesh, a smearing of 0.2 eV, coarser grids, larger cores for a host's late metals, and plane waves that fade out around 390 eV. r²SCAN's energies are single points at those structures, on a 6×6×6 mesh (interpolated from a coarser one) with that cutoff at 450 eV and a search for lower electronic and magnetic states, and are extrapolated from a smearing of 0.1 eV to none. PBEsol, RPBE and optB86b-vdW gave single points on the coarse mesh, with spin only where r²SCAN has moments and with those structures stretched to each one's own lattice, and take r²SCAN's correction for the mesh.", "definitions": "A solution energy is that of putting one guest atom in the crystal, and is positive where that costs energy. The guest comes from face-centred cubic Rh. A removed host atom goes to a reservoir at either of two limits. Each is where the host meets that pure element (hexagonal close-packed Ti; diamond) or, if that comes first, where the other element's vacancies cost nothing. Each method has its own limits, which are named as in r²SCAN. These are outer bounds, which ignore antisites, the host's other compounds and any that the guest would form. A relaxation volume is by how much the defect would swell a free crystal, from the cell's pressure. The strain energy is roughly what that swelling would take off the solution energy, and hasn't been taken off. A route's highest saddle includes the making of any vacancy, and so is its activation energy in equilibrium, along its easiest direction. Routes and sites that aren't listed aren't compared, and may be lower.", "known_errors": "These solution energies haven't been checked against measurements. Interstitials' barriers in compounds haven't been checked against measurements. In compounds, activation energies were on average 51% off the measured ones, and 9 of 10 were too high. That misses our mark for the values. In tests, a final mesh 1.6 times as dense moved 9 solution energies by 0.03 eV on average (0.9% of their size, and 0.06 eV at most). Cells of twice the size moved 15 solution energies by 0.05 eV on average (1.4% of their size, and 0.19 eV at most). VASP in our DFT code's place moved 9 solution energies by 0.01 eV on average (0.3% of their size, and 0.03 eV at most).", "doubts": ["Some of these results are doubtful; see the notes after them."], "host": {"name": "TiC", "structure": "rock salt", "space_group": "Fm-3m (225)", "r²SCAN lattice constants, Å": [4.328, 4.328, 4.328], "r²SCAN bulk modulus, GPa": 263, "supercell": "128 sites, at least 12.24 Å from their images", "formation energy, eV per atom": {"r²SCAN": -1.04, "PBEsol": -0.93, "RPBE": -0.88, "optB86b-vdW": -0.97}, "r²SCAN mean Bader charges, e": {"Ti": 1.79, "C": -1.79}, "r²SCAN chemical potentials, in eV from the pure elements'": {"Ti-rich (where C vacancies cost nothing)": {"Ti": -1.29, "C": -0.8}, "C-rich": {"Ti": -2.09, "C": 0.0}}}, "sites": {"on the Ti site": {"solution energy, eV": {"against pure Ti": {"r²SCAN": 3.86, "PBEsol": 3.69, "RPBE": 3.6, "optB86b-vdW": 3.74}, "Ti-rich (where C vacancies cost nothing)": {"r²SCAN": 2.57, "PBEsol": 2.5, "RPBE": 2.34, "optB86b-vdW": 2.67}, "C-rich": {"r²SCAN": 1.77, "PBEsol": 1.84, "RPBE": 1.84, "optB86b-vdW": 1.81}}, "agreement": "r²SCAN, PBEsol, RPBE and optB86b-vdW put its value against pure Ti from 3.60 to 3.86 eV, a spread of 7% of r²SCAN's value.", "in r²SCAN": {"guest's nearest atoms' distances, Å": {"C": [2.19, 2.19, 2.19, 2.19, 2.19, 2.19]}, "guest's Bader charge, e": 0.59, "guest's Bader volume, Å³": 12.6, "guest's moment, μB": 0.0, "relaxation volume, Å³": -0.6, "those distances in the perfect crystal, Å": {"C": [2.16, 2.16, 2.16, 2.16, 2.16, 2.16]}, "guest's distance from the site, Å": 0.0, "largest move of a host atom, Å": 0.03, "strain energy of the fixed cell, eV": 0.0, "atoms around the guest (x y z from it, Å)": "C -2.19 0.00 0.00; C 0.00 -2.19 0.00; C 0.00 0.00 -2.19; C 0.00 0.00 2.19; C 0.00 2.19 0.00; C 2.19 0.00 0.00; Ti 0.00 2.16 -2.16; Ti -2.16 2.16 0.00; Ti -2.16 0.00 -2.16; Ti -2.16 -2.16 0.00; Ti 2.16 -2.16 0.00; Ti -2.16 0.00 2.16; Ti 0.00 -2.16 2.16; Ti 0.00 -2.16 -2.16; Ti 2.16 0.00 -2.16; Ti 2.16 2.16 0.00; Ti 0.00 2.16 2.16; Ti 2.16 0.00 2.16"}}, "on the C site": {"solution energy, eV": {"against pure C": {"r²SCAN": 5.08, "PBEsol": 5.07, "RPBE": 4.76, "optB86b-vdW": 5.07}, "Ti-rich (where C vacancies cost nothing)": {"r²SCAN": 4.28, "PBEsol": 4.4, "RPBE": 4.26, "optB86b-vdW": 4.21}, "C-rich": {"r²SCAN": 5.08, "PBEsol": 5.07, "RPBE": 4.76, "optB86b-vdW": 5.07}}, "agreement": "r²SCAN, PBEsol, RPBE and optB86b-vdW put its value against pure C from 4.76 to 5.08 eV, a spread of 6% of r²SCAN's value.", "in r²SCAN": {"guest's nearest atoms' distances, Å": {"Ti": [2.21, 2.21, 2.21, 2.75, 2.76, 2.76], "C": [2.43, 2.43, 2.43]}, "guest's Bader charge, e": -0.9, "guest's Bader volume, Å³": 17.0, "guest's moment, μB": 0.0, "relaxation volume, Å³": 14.8, "those distances in the perfect crystal, Å": {"Ti": [2.16, 2.16, 2.16, 2.16, 2.16, 2.16]}, "guest's distance from the site, Å": 0.77, "largest move of a host atom, Å": 0.38, "strain energy of the fixed cell, eV": 0.14, "atoms around the guest (x y z from it, Å)": "Ti 0.58 0.57 -2.05; Ti -2.05 0.57 0.58; Ti 0.58 -2.05 0.58; C -1.69 0.48 -1.69; C 0.48 -1.69 -1.69; C -1.69 -1.69 0.48; Ti 0.44 2.68 0.44; Ti 0.44 0.44 2.68; Ti 2.68 0.44 0.44; Ti -1.68 -1.68 -1.68; C 0.46 2.64 -1.76; C -1.76 2.64 0.46; C 2.64 0.46 -1.76; C -1.76 0.46 2.64; C 0.46 -1.76 2.64; C 2.64 -1.76 0.46"}}, "added, as an interstitial": {"solution energy, eV": {"r²SCAN": 6.89, "PBEsol": 6.78, "RPBE": 6.48, "optB86b-vdW": 6.85}, "agreement": "r²SCAN, PBEsol, RPBE and optB86b-vdW put it from 6.48 to 6.89 eV, a spread of 6% of r²SCAN's value.", "in r²SCAN": {"form": "The guest is on a site of C, 0.32 Å from its centre. An atom of C (2.0 Å from the guest) lies off the sites, 1.52 Å from an atom of C.", "guest's nearest atoms' distances, Å": {"C": [2.04, 2.64], "Ti": [2.28, 2.28, 2.44, 2.49, 2.57, 2.57]}, "guest's Bader charge, e": -0.6, "guest's Bader volume, Å³": 15.6, "guest's moment, μB": 0.0, "relaxation volume, Å³": 20.1, "atoms around the guest (x y z from it, Å)": "C 1.11 1.11 1.30; Ti 0.32 -2.25 -0.05; Ti -2.25 0.32 -0.05; Ti 0.27 0.27 -2.41; Ti 0.01 0.01 2.49; Ti 2.55 0.25 -0.16; Ti 0.25 2.55 -0.16; C -1.87 -1.87 -0.05; C 0.22 -2.02 2.14; C -2.02 0.22 2.14; C 0.25 -1.96 -2.23; C -1.96 0.25 -2.23; C 2.19 0.32 2.02; C 0.32 2.19 2.02; C 2.41 -1.97 -0.07; C -1.97 2.41 -0.07; C 2.40 0.23 -2.25; C 0.23 2.40 -2.25; Ti -1.90 -1.90 -2.20; Ti -1.97 -1.97 2.09", "strain energy of the fixed cell, eV": 0.26}}}, "compared": {"Ti-rich (where C vacancies cost nothing)": {"lowest of these sites": {"r²SCAN": "Ti site", "PBEsol": "Ti site", "RPBE": "Ti site", "optB86b-vdW": "Ti site"}, "each route's highest saddle over the guest on its lowest site, eV": {"as an interstitial": {"r²SCAN": 6.07, "PBEsol": 6.1, "RPBE": 5.82, "optB86b-vdW": 5.88}, "by Ti vacancies": {"r²SCAN": 9.57, "PBEsol": 9.24, "RPBE": 8.4, "optB86b-vdW": 9.5}, "by C vacancies": {"r²SCAN": 3.87, "PBEsol": 3.93, "RPBE": 3.8, "optB86b-vdW": 3.65}}, "lowest of these routes": {"r²SCAN": "by C vacancies", "PBEsol": "by C vacancies", "RPBE": "by C vacancies", "optB86b-vdW": "by C vacancies"}}, "C-rich": {"lowest of these sites": {"r²SCAN": "Ti site", "PBEsol": "Ti site", "RPBE": "Ti site", "optB86b-vdW": "Ti site"}, "each route's highest saddle over the guest on its lowest site, eV": {"as an interstitial": {"r²SCAN": 6.87, "PBEsol": 6.77, "RPBE": 6.33, "optB86b-vdW": 6.74}, "by Ti vacancies": {"r²SCAN": 8.77, "PBEsol": 8.57, "RPBE": 7.9, "optB86b-vdW": 8.64}, "by C vacancies": {"r²SCAN": 6.27, "PBEsol": 5.94, "RPBE": 5.3, "optB86b-vdW": 6.23}}, "lowest of these routes": {"r²SCAN": "by C vacancies", "PBEsol": "by C vacancies", "RPBE": "by C vacancies", "optB86b-vdW": "by C vacancies"}}}, "notes_on_the_results": {"doubts": ["The route by Ti vacancies has doubts, which its own record lists."]}, "run_times": ["r²SCAN relaxation of the perfect supercell, in our DFT code (128 atoms): 61 s on 16 vCPUs (AMD EPYC).", "r²SCAN single points at the full cutoff, on the fine mesh with a search for lower electronic states, and on the coarse mesh, in our DFT code (128 atoms): 269 s on 32 vCPUs (AMD EPYC).", "single points in PBEsol, RPBE, optB86b-vdW, in our DFT code (128 atoms): 108 s on 8 vCPUs (AMD EPYC).", "relaxations of a reference crystal or molecule in each functional, in our DFT code, 8 runs (1 to 8 atoms): 5 to 13 s each on 8 vCPUs (AMD EPYC).", "a search for single sites' forms with the learned potential PET-OMat-S 1.0, which only proposes structures, 2 runs (128 atoms): 81 to 119 s each on 4 vCPUs (AMD EPYC).", "r²SCAN relaxations of one site, in our DFT code, 2 runs (128 atoms): 304 to 324 s each on 8 vCPUs (AMD EPYC 9755, Intel Xeon Platinum 8488C).", "r²SCAN single points at the full cutoff, on the fine mesh with a search for lower electronic states, and on the coarse mesh, in our DFT code, 9 runs (128 to 129 atoms): 29 to 56 s each on one H100.", "single points in PBEsol, RPBE, optB86b-vdW, in our DFT code, 3 runs (128 to 129 atoms): 11 to 32 s each on one H100.", "a search for forms and paths with the learned potential PET-OMat-S 1.0, which only proposes structures (129 atoms): 2,862 s on 8 vCPUs (AMD EPYC).", "a stretch of the search for the lowest path, which is many r²SCAN relaxations and elastic bands, in our DFT code (129 atoms): 303 s on one H100."]}